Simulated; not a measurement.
{"formula": "YScS3", "space_group": "Pnma", "property": "dielectric response", "method": {"name": "r²SCAN perturbation theory, at 0 K", "program": "dft"}, "notes": ["The indices and the reflectance, at normal incidence, hold well below the gap and above the vibrations, and the polarisability is by Clausius and Mossotti's relation. A single permittivity is a mean over directions, and the single index and the reflectance follow from the mean electronic permittivity. The principal indices are listed lowest first, and the birefringence is their spread.", "Tensors have x along a and y in the plane of a and b, and a Born tensor is that of the atom at its site's listed position, with a row for each direction of the field. An element's sites are numbered in the structure's order.", "The listed frequencies are harmonic, at Γ and transverse, with each degenerate set given once. Stability away from Γ wasn't calculated.", "The remaining notes are on the crystal's structure and ground state.", "The gap in r²SCAN is typically 20 to 30% too narrow, by our tests."], "caution": "Some of these results are doubtful; see the notes after them.", "values": {"static_permittivity": 20.3, "electronic_permittivity": 7.19, "ionic_permittivity": 13.1, "refractive_index": 2.68, "principal_refractive_indices": [2.649, 2.665, 2.731], "birefringence": 0.082, "reflectance_below_the_gap": 0.209, "electronic_polarisability_Å3_per_formula_unit": 17.1, "static_permittivity_tensor": [[19.8, 0, 0], [0, 21.2, 0], [0, 0, 19.7]], "electronic_permittivity_tensor": [[7.46, 0, 0], [0, 7.1, 0], [0, 0, 7.02]], "born_charges_e": [{"site": "Y", "mean": 3.96, "tensor": [[4.35, 0, 0.03], [0, 3.56, 0], [0.18, 0, 3.95]]}, {"site": "Sc", "mean": 4.18, "tensor": [[4.45, -0.16, -0.08], [-0.1, 4.09, -0.11], [0.51, 0.45, 3.99]]}, {"site": "S1", "mean": -2.73, "tensor": [[-2.2, 0, -0.77], [0, -3.38, 0], [-0.54, 0, -2.61]]}, {"site": "S2", "mean": -2.7, "tensor": [[-3.3, 0.22, 0.62], [0.22, -2.13, -0.14], [0.52, -0.15, -2.67]]}], "infrared_active_frequencies_cm-1": [102, 106, 110, 116, 131, 143, 161, 175, 179, 183, 184, 212, 223, 225, 243, 267, 269, 292, 298, 300, 303, 310, 310, 326, 330], "permittivity_that_each_adds": [0.02, 0.09, 0.97, 0.68, 0.9, 0.0, 0.87, 1.66, 1.37, 0.19, 0.26, 0.58, 0.12, 0.21, 2.02, 0.53, 0.46, 0.59, 0.27, 0.23, 0.07, 0.04, 0.53, 0.02, 0.38], "other_optical_frequencies_cm-1": [31, 80, 88, 97, 101, 120, 126, 143, 150, 156, 173, 176, 179, 185, 186, 207, 207, 226, 253, 255, 270, 274, 275, 275, 284, 289, 298, 304, 319, 329, 354, 359], "highest_polar_longitudinal_frequency_cm-1": 408}, "structure": {"cell": {"a": 7.006, "b": 9.522, "c": 6.385}, "sites": [["Y", "4c", 0.0998, 0.25, 0.4601], ["Sc", "4a", 0, 0, 0], ["S", "4c", 0.4518, 0.25, 0.6435], ["S", "8d", 0.1849, 0.5708, 0.6768]], "relaxed_in": "r²SCAN", "starting_structure": "a calculated one from the Materials Project"}, "ground_state": {"method": "r²SCAN", "program": "dft", "energy_above_hull_meV_per_atom": 11, "magnetic_order": "none"}, "notes_on_the_results": {"notes": ["The k-mesh may be coarse for the vibrations. It wasn't refined further, since a small error in their forces would change the static permittivity by under 4%.", "Of the 13.1 that the ions add to the mean permittivity, 2.02 comes from the vibration at 243 cm⁻¹ (kinetic energy 47% S and 43% Sc), 1.66 from that at 175 cm⁻¹ (70% S and 29% Sc) and 1.37 from that at 179 cm⁻¹ (52% Sc and 47% S). The lowest vibration that adds 0.1 or more is at 110 cm⁻¹ (50% Sc and 48% S), and adds 0.97. The polar vibrations' mean frequency, weighted by what each adds and taken over inverse squares, is 175 cm⁻¹.", "The lowest optical vibration's kinetic energy is 44% Y, 43% S and 13% Sc, and the highest one's 100% S.", "The structure's symmetry forbids piezoelectricity."], "on_the_method": {"known_error": "In our tests against measurements, in r²SCAN, electronic permittivities over 5, in transition metals' compounds, were typically 16% too high (12 crystals), and static ones from 20 to 40 were 16% off (20, mostly measured at room temperature)."}}, "run_times": {"this_property": ["r²SCAN DFPT Γ-point phonons, permittivity and Born charges with their ground state (20 atoms, 36 k-points, further k-points of its own for the field's response): 54 s on 16 vCPUs (AMD EPYC)."]}}